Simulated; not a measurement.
{"film": "amorphous In–Ga–Zn oxide (In:Ga:Zn = 1:1:2)", "defect": "two H in an oxygen vacancy", "method": "Plane-wave PAW DFT in VASP 6.6.1, with the potentials In_d, Ga_d_GW, Zn, O and H, at 450 eV, in a periodic amorphous cell of about 72 metal atoms, made self-consistent at the one k-point (¼, ¼, ¼). Each run begins with a rough one in PBEsol, which in a charged cell gives a BRMIX warning, as it starts from neutral atoms. Every run is a single point at a structure that r²SCAN relaxed in our DFT code, in a cell that a learned potential had quenched. A defect's structure is a minimum from a search about one site. It needn't be the lowest there, nor its charge the stable one. The cell has one defect for about 100 O, and a uniform background cancels any charge. Its O are matched to the perfect film's by the least movement, which also names any vacant site, and a distance from the defect is from the nearest of that site and its H. r²SCAN and LAK are meta-GGAs, and HSE06 is a screened hybrid. A quadrupole coupling, as NMR sees it, is C_Q = eQV_zz/h, where V_zz is the largest principal value in size of the electric field gradient at the nucleus, with the atoms at rest and no spin. η is that tensor's asymmetry, from 0 to 1, and near 1 the sign of C_Q means little. Q is 2.85783 for ²H, −25.58 for ¹⁷O, 772 for ¹¹⁵In, 107 for ⁷¹Ga and 122 for ⁶⁷Zn, in mb (Pyykkö, Mol. Phys. 116, 1328, 2018), the last good to 8%. The cores are frozen, so their polarisation is left out. The atoms described are any H, any hydroxyl's O, the nearest metal to any H on metal and, where electrons are trapped, the nearby metal or pair of metals whose spheres gain most s electrons in r²SCAN. Beside an H, those must also match the metals that hold the electrons in our DFT code. If that leaves no O or no metal, the most changed one is added, which is that within 4 Å whose 1s level the defect moves most, up or down. In, Ga and Zn count as bonded to O within 2.65, 2.35 and 2.5 Å, and to H within 2.45, 2.2 and 2.25, and H to O within 1.3.", "film's_making": "The film is modelled by 8 cubic, periodic and stoichiometric cells of 162 atoms, with no surface and no hydrogen of their own. A learned potential cooled each from a melt, at 30 K/ps from 1,900 to 700 K, at no pressure. Most compositions were cooled more slowly, but those like this one then tend to crystallise. r²SCAN relaxed the cells to zero pressure, though a cube keeps a shear stress of about 1 GPa, and aged them: it put a vacancy (neutral, and +2) or a proton at each O, or a hydride beside each metal atom, relaxed, undid that and relaxed again, and kept any form that was over 0.04 eV lower with no O–O or metal–metal bond. A wider search can still find lower ones. A sputtered or ALD film isn't made so, and its structure may differ.", "known_errors": "Against PySCF's r²SCAN with all electrons in 11 small molecules, the gradients at In, Ga and Zn were on average 10 to 12% too small with the usual potentials, and 2 to 4% with semicore ones, which free the next s and p shells. With either they were about 4% too small at O, and 3% too large at H. In four cells of amorphous InGaZnO₄, semicore potentials raised In's by 10%, Ga's by 9% and Zn's by 4%. No value here is corrected for that. In five defects' cells with the usual potentials, a cutoff of 600 eV or four k-points moved an element's in r²SCAN by under 1% on average. No larger cell was tried, and no second code has repeated a film.", "lab_check": "Against seven measured couplings of Zn, Ga and O in crystalline oxides and hydroxides, r²SCAN's median miss was 20%, which misses our bar of 15%, LAK's 20% and HSE06's 18%. r²SCAN's were 20 to 26% too small at three Ga, 43% at the one Zn, and up to 17% too large at three O. With semicore potentials, which we tried afterwards, its median miss was 18%. We found none at In or H, or in a film.", "series": "Quadrupole couplings: pairs of H in oxygen vacancies in amorphous In–Ga–Zn oxide (In:Ga:Zn = 1:1:2)", "cell": {"name": "cell 4, site 136", "atoms_with_no_defect": "In18 Ga18 Zn36 O90", "side_Å": 12.73, "film's_density_g/cm³": 5.67}, "charge": "+2", "hydrogen_is": "one H on metal and a hydroxyl", "metals_about_the_vacant_site_in_the_perfect_film": "InGaZn2", "atoms_within_4_Å_of_the_defect_or_described_below,_by_their_numbers_in_this_cell,_xyz_in_Å": "the vacant site: -0.01 0.09 0.63; H 161: 0.00 0.00 0.00; H 162: 2.32 2.33 1.01; O 151: 2.45 3.06 0.35; Zn 46: 1.30 -0.75 -0.99; In 9: -0.60 1.65 -0.42; O 101: 2.31 1.00 2.25; O 118: 0.41 -1.37 2.46; Zn 59: -1.21 -1.77 1.60; Ga 24: 2.34 2.28 -1.41; Zn 41: 4.58 3.50 0.84; Zn 58: 0.96 4.45 0.59; Ga 35: 0.84 0.26 3.08; O 91: 4.88 1.42 0.70; O 113: 2.72 0.53 -1.03; O 114: 4.04 3.61 2.79; Zn 56: 3.01 2.20 3.72; In 2: 3.64 -0.24 0.90; O 160: -0.51 3.18 0.95; O 144: 2.33 -1.85 0.32; O 75: -2.53 1.36 -1.01; O 137: -2.86 -0.97 0.88; O 80: 0.67 -1.98 -2.27; O 105: 0.56 2.38 -1.92; Zn 70: 2.89 5.20 2.26; O 106: -0.44 1.48 3.55; O 100: -1.13 -3.21 0.16; O 123: 0.92 5.13 2.45; Zn 48: 1.52 -2.81 1.75; Ga 28: -3.51 0.66 0.42; In 1: -0.31 3.60 3.26; O 146: 3.53 5.79 0.49; O 95: 1.57 3.18 4.60; Zn 45: 0.22 -3.66 -1.31; O 139: 5.46 3.60 -0.93; O 86: 3.20 3.20 -2.71", "about_this_form": ["The film doesn't go back once this defect is undone, so its changes include a lasting rearrangement."], "nuclei": [{"nucleus": "²H of atom 161", "is": "an H on metal", "neighbours_(and_how_many_O_each_metal_has)": "Zn at 1.80 Å (3 O), In at 1.80 Å (3 O); nearest O at 2.85 and 2.96 Å", "C_Q_MHz": {"r²SCAN": 0.053, "LAK": 0.055, "HSE06": 0.054}, "η": {"r²SCAN": 0.48, "LAK": 0.48, "HSE06": 0.49}}, {"nucleus": "²H of atom 162", "is": "a hydroxyl's H", "neighbours_(and_how_many_O_each_metal_has)": "nearest O at 0.995 and 1.81 Å; its O has Ga at 1.93 Å (4 O), Zn at 2.06 Å (4 O), Zn at 2.23 Å (5 O)", "C_Q_MHz": {"r²SCAN": 0.208, "LAK": 0.207, "HSE06": 0.209}, "η": {"r²SCAN": 0.04, "LAK": 0.04, "HSE06": 0.04}}, {"nucleus": "¹⁷O of atom 151", "is": "a hydroxyl's O", "neighbours_(and_how_many_O_each_metal_has)": "Ga at 1.93 Å (4 O), Zn at 2.06 Å (4 O), Zn at 2.23 Å (5 O); H at 0.995 Å", "from_the_defect_Å": 0.99, "in_the_perfect_film": "Ga at 1.83 Å (4 O), Zn at 1.92 Å (4 O), Zn at 1.95 Å (4 O)", "moved_from_there_Å": 0.14, "in_the_perfect_film_in_r²SCAN": {"C_Q_MHz": 4.98, "η": 0.32}, "C_Q_MHz": {"r²SCAN": -4.78, "LAK": -5.1, "HSE06": -4.8}, "η": {"r²SCAN": 0.49, "LAK": 0.45, "HSE06": 0.51}}, {"nucleus": "⁶⁷Zn of atom 46", "is": "the nearest metal to an H on metal", "neighbours": "O at 1.88, 1.91 and 2.00 Å; H at 1.80 Å; nearest metal In at 3.05 Å", "from_the_defect_Å": 1.8, "in_the_perfect_film": "O at 1.87, 1.91, 2.03 and 2.08 Å; nearest metal In at 3.05 Å", "moved_from_there_Å": 0.2, "in_the_perfect_film_in_r²SCAN": {"C_Q_MHz": -26.8, "η": 0.47}, "C_Q_MHz": {"r²SCAN": -27.9, "LAK": -27.8, "HSE06": -29.1}, "η": {"r²SCAN": 0.29, "LAK": 0.28, "HSE06": 0.28}}], "other_atoms_within_4_Å": {"columns": "the atom (and its neighbours), its distance from the defect in Å, C_Q in MHz in the perfect film in r²SCAN, the same here in r²SCAN, LAK and HSE06, and η here in r²SCAN", "rows": ["In 9 (3 O and 1 H, was 4 O) 1.80 123 112 108 119 0.90", "O 101 (InGaZn, was InGaZn2) 1.81 3.35 3.19 2.99 3.34 0.66", "O 118 (GaZn2, was InGaZn2) 2.38 2.45 5.23 4.92 5.37 0.47", "Zn 59 (4 O, was 5 O) 2.42 -9.7 -21.0 -21.2 -22.2 0.45", "Ga 24 (4 O) 2.43 13.5 -19.3 -19.4 -20.3 0.81", "Zn 41 (5 O, was 4 O) 2.55 17.4 -23.6 -24.2 -24.5 0.14", "Zn 58 (4 O) 2.56 17.8 -19.5 -19.7 -20.4 0.64", "Ga 35 (4 O) 2.59 19.0 24.6 24.7 25.6 0.43", "O 91 (In2Zn2) 2.73 -1.50 -1.76 -1.61 -1.91 0.59", "O 113 (InGaZn) 2.75 3.71 3.35 -3.10 3.53 0.99", "O 114 (GaZn3) 2.79 -3.20 -3.26 -3.14 -3.35 0.91", "Zn 56 (4 O) 2.80 12.5 10.0 10.1 10.0 0.40", "In 2 (6 O) 2.89 197 224 222 235 0.73", "O 160 (In2Zn2) 2.96 -2.49 -2.95 -2.73 -3.14 0.58", "O 144 (In2Zn2) 3.00 1.84 1.12 1.11 1.15 0.73", "O 75 (InGa2) 3.05 5.55 5.78 5.31 6.05 0.54", "O 137 (In2GaZn) 3.05 -3.66 -3.89 -3.63 -4.02 0.44", "O 80 (GaZn2) 3.08 5.24 5.03 4.61 5.22 0.55", "O 105 (InGaZn) 3.11 4.23 4.46 4.07 4.70 0.04", "Zn 70 (4 O) 3.19 -14.9 -15.0 -15.2 -15.5 0.88", "O 106 (In2Ga) 3.26 -4.29 3.60 3.35 3.77 0.90", "O 100 (InZn3) 3.41 -3.26 -3.09 -2.94 -3.28 0.46", "O 123 (In2Zn2) 3.45 4.21 4.09 3.84 4.28 0.51", "Zn 48 (3 O) 3.46 47.6 50.4 51.1 51.1 0.57", "Ga 28 (4 O) 3.56 26.9 25.9 26.0 26.8 0.32", "In 1 (6 O) 3.69 -157 185 183 196 0.86", "O 146 (GaZn2) 3.70 4.86 4.06 3.75 4.24 0.87", "O 95 (In2Zn2) 3.76 -1.94 1.93 1.80 1.99 0.89", "Zn 45 (4 O) 3.90 14.3 11.1 11.2 11.3 0.88", "O 139 (InZn3) 3.90 -1.07 -0.88 -0.82 -1.01 0.61", "O 86 (GaZn3) 3.92 -2.47 -2.99 -2.85 -3.13 0.35"]}, "run_times": ["r²SCAN ground state, with core levels and field gradients, in VASP, 2 runs (162 to 163 atoms): 636 to 660 s each on 16 vCPUs (AMD EPYC, Intel Xeon).", "LAK ground state, with core levels and field gradients, in VASP (163 atoms): 641 s on 16 vCPUs (Intel Xeon).", "HSE06 ground state, with core levels and field gradients, in VASP (163 atoms): 3,100 s on 16 vCPUs (AMD EPYC)."]}